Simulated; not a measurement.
{"formula": "La2SeS2", "space_group": "Cmc2_1", "property": "refractive index and optical absorption", "method": {"name": "r²SCAN+rVV10 by independent particles, moved to HSE06's gap, without excitons, local fields, phonons or spin–orbit coupling", "program": "dft", "known_error": "In our tests on 54 crystals with direct gaps over 1.2 eV, it missed the refractive index measured below the gap by 3% on average, while Abbe numbers were about a quarter too high, and absorption near the edge was often only half the measured."}, "notes": ["r²SCAN+rVV10 misplaces the f levels of La, so the transitions from or to them are unreliable.", "The onsets share the error of HSE06's gap. In our tests on 150 semiconductors to which it gave 1 to 4 eV, HSE06 missed the measured gap by 0.3 eV on average, and was up to about 1 eV too narrow in ionic ones.", "Coordinates of k are in the reciprocal axes of the conventional cell."], "caution": "Some of these results are doubtful; see the notes after them.", "structure": {"cell": {"a": 4.078, "b": 16.61, "c": 7.632}, "sites": [["La", "4a", 0, 0.0428, 0], ["La", "4a", 0, 0.2925, 0.1053], ["Se", "4a", 0, 0.1339, 0.3633], ["S", "4a", 0, 0.3231, 0.4889], ["S", "4a", 0, 0.4637, 0.2082]], "relaxed_in": "r²SCAN+rVV10", "starting_structure": "a calculated one from the Alexandria database"}, "values": {"refractive_index_at_long_wavelengths": 2.72, "electronic_permittivity": 7.41, "refractive_index_at_589_nm": 2.99, "refractive_index_at_589_nm_by_polarisation": {"along a": 2.88, "along b": 3.12, "along c": 2.97}, "birefringence_at_long_wavelengths": 0.154, "birefringence_at_589_nm": 0.242, "abbe_number": null, "onset_of_direct_absorption_at_1_per_μm_eV": 1.93, "onset_above_band_gap_eV": 0.62, "onset_of_direct_absorption_at_10_per_μm_eV": 3.0, "direct_absorption_at_589_nm_per_μm": 1.3, "efficiency_of_an_ideal_solar_cell_0.5_μm_thick_by_direct_absorption_percent": 13.9}, "ground_state": {"method": "r²SCAN+rVV10", "program": "dft", "energy_above_hull_meV_per_atom": 84, "magnetic_order": "none"}, "notes_on_the_results": {"notes": ["Every transition is moved up by 0.39 eV, which makes the least direct gap 1.68 eV, as in HSE06. The band gap in HSE06 is 1.31 eV, and without phonons nothing is absorbed between the two.", "The transition across r²SCAN+rVV10's least direct gap, at the zone-boundary point k = (0, 1, 0), is forbidden or nearly so: its Kane energy 2|p|²/m is under 0.01 eV. The first transition at that point whose mean Kane energy is 1 eV or more lies 1.30 eV higher.", "Some polarisation reaches 1 per μm at 1.89 eV, and at 2.48 eV all of them do, a spread of 0.59 eV. By axis, it is first reached at 2.48 eV along a, 1.89 eV along b and 2.40 eV along c.", "Up to 9 eV, the mean ε₂, smoothed by 0.1 eV, has peaks of 11 at 4.1 eV and 11 at 6.0 eV.", "Light of 589 nm lies above the direct gap, so the index there is the real part of a complex one, which we haven't tested and which can change fast with the wavelength. The mean index rises by 0.2033 from 656 to 486 nm, for an Abbe number of 9.8, which doesn't count, since the crystal absorbs at or near those wavelengths.", "Sunlight (AM1.5G) offers 35.6 mA/cm² above the band gap of 1.31 eV, of which a film 500 nm thick on a mirror, with no reflection at its front, absorbs 15.2 by direct transitions. With only the radiative loss of a perfect absorber with that gap, a film's efficiency would be 13.9%. With so indirect a gap a real film also absorbs with a phonon's help, as silicon does, and could be far more efficient.", "The remaining notes are on the crystal's structure and ground state.", "The crystal lies 84 meV per atom above another structure of this formula, one from our own calculations in space group Pnma.", "At its size, the gap in r²SCAN+rVV10 is typically 20 to 40% too narrow, by our tests, and can be under half the real one."]}, "run_times": {"this_property": ["HSE06 single point (10 atoms, 80 k-points): 15 s on 16 vCPUs (AMD EPYC).", "r²SCAN+rVV10 single point with independent-particle optics (10 atoms, 160 k-points, 80-point k-mesh for the optics, 146 bands, k·p interpolation between the k-points): 1.7 min on 4 vCPUs (AMD EPYC).", "r²SCAN+rVV10 single point with independent-particle optics (10 atoms, 160 k-points, 1 k-point for the optics, 64 empty bands): 54 s on 4 vCPUs (AMD EPYC).", "Together these used 14 vCPU-minutes."]}}